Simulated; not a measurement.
{"formula": "SrMgSn2Se4", "space_group": "P2/m", "property": "relaxed structure and formation energy", "method": {"name": "r²SCAN+rVV10", "program": "dft"}, "notes": ["A learned potential took the relaxation's first steps, and DFT finished it. No distortion of lower symmetry was looked for, except any that an order of spins or orbitals brings, so the crystal may be unstable against one.", "The values with spin–orbit coupling rest on a further run, with no atom moved. All the others leave it out.", "The hull is built from a list of measured and predicted phases of these elements, in the same method. Most of those were relaxed by a learned potential and then loosely by DFT, which in a few left the potential's cell as it was.", "A label such as Sn1 counts that element's sites, in the structure's order.", "Our list of phases has no other structure of this formula, so none was compared."], "caution": "Some of these results are doubtful; see the notes after them.", "values": {"formation_energy_eV_per_atom": -1.086, "energy_above_hull_meV_per_atom": 119, "cohesive_energy_eV_per_atom": 3.77, "band_gap_eV": 0.57, "gap_is_direct": false, "least_direct_gap_eV": 0.59, "density_g_per_cm3": 5.19, "volume_Å3_per_atom": 26.6, "magnetic_order": "none", "formation_energy_with_spin_orbit_eV_per_atom": -1.079, "band_gap_with_spin_orbit_eV": 0.54, "least_direct_gap_with_spin_orbit_eV": 0.56, "dimensions_of_bonding": 3, "is_polar": false, "nearest_neighbours_Å": {"Mg–Se": 2.86, "Sn–Se": 2.95, "Sr–Se": 3.02}, "neighbours": {"Sr": "6 Se at 3.02 Å [SrSe₆ octahedron, angles 86 to 94°]", "Mg": "6 Se (2 at 2.86 and 4 at 2.88 Å) [MgSe₆ octahedron, angles 86 to 94°]", "Sn1": "6 Se (4 at 3.10 and 2 at 3.11 Å) [SnSe₆ octahedron, angles 85 to 95°]", "Sn2": "6 Se (2 at 2.95 and 4 at 2.96 Å) [SnSe₆ octahedron, angles 85 to 95°]", "Se1": "2 Mg at 2.88 Å, 3 Sn (1 at 2.95 and 2 at 3.10 Å) and 1 Sr at 3.02 Å", "Se2": "1 Mg at 2.86 Å, 3 Sn (2 at 2.96 and 1 at 3.11 Å) and 2 Sr at 3.02 Å"}, "lowest_mixture_of_other_formulas": [{"formula": "SnSe", "space_group": "Pnma", "share_of_atoms": 0.5, "formation_energy_eV_per_atom": -0.478, "structure_is_from": "the Materials Project"}, {"formula": "MgSe", "space_group": "Fm-3m", "share_of_atoms": 0.25, "formation_energy_eV_per_atom": -1.473, "structure_is_from": "the Materials Project"}, {"formula": "SrSe", "space_group": "Fm-3m", "share_of_atoms": 0.25, "formation_energy_eV_per_atom": -2.388, "structure_is_from": "the Materials Project"}], "energy_above_that_mixture_meV_per_atom": 119}, "structure": {"cell": {"a": 7.307, "b": 4.207, "c": 7.332, "beta": 109.23}, "sites": [["Sr", "1a", 0, 0, 0], ["Mg", "1e", 0.5, 0.5, 0], ["Sn", "1f", 0, 0.5, 0.5], ["Sn", "1g", 0.5, 0, 0.5], ["Se", "2m", 0.2714, 0, 0.7658], ["Se", "2n", 0.2652, 0.5, 0.2439]], "relaxed_in": "r²SCAN+rVV10", "before_relaxation": {"source": "a calculated one from the Alexandria database", "space_group": "P2/m", "cell": {"a": 7.383, "b": 4.256, "c": 7.4, "beta": 109.32}, "sites": [["Sr", "1a", 0, 0, 0], ["Mg", "1e", 0.5, 0.5, 0], ["Sn", "1f", 0, 0.5, 0.5], ["Sn", "1g", 0.5, 0, 0.5], ["Se", "2m", 0.2715, 0, 0.7661], ["Se", "2n", 0.2649, 0.5, 0.2439]]}}, "notes_on_the_results": {"notes": ["With a gap as narrow as this crystal's, r²SCAN+rVV10 can put the wrong valley lowest, as it does in Ge.", "Through its 6 Se, Sr shares edges with 2 Sr, 4 Mg and 6 Sn, and corners with 6 Sn. Through its 6 Se, Mg shares edges with 4 Sr, 2 Mg and 6 Sn, and corners with 6 Sn. Through its 6 Se, Sn1 shares edges with 4 Sr, 2 Mg and 6 Sn, and corners with 6 Mg. Through its 6 Se, Sn2 shares edges with 2 Sr, 4 Mg and 6 Sn, and corners with 6 Sr.", "The formation energy is relative to fcc Sr (ferromagnetic in r²SCAN+rVV10, unlike the real metal; the moments lower that metal by about 8 meV per Sr atom), hcp Mg, grey Sn and trigonal Se.", "No moments survive from a start with parallel spins.", "The band gap is indirect, from the zone-boundary point k = (0, 0, 0.5) to the zone-boundary point k = (0.5, 0.5, 0). The least direct gap lies at the zone-boundary point k = (0, 0, 0.5). Here k is in the reciprocal axes of the conventional cell.", "At its size, the gap in r²SCAN+rVV10 is typically 20 to 40% too narrow, by our tests, and can be under half the real one."], "on_the_method": {"known_error": "On compounds with a large volume per atom in our tests, it missed measured formation enthalpies by 0.06 eV per atom and volumes by 1.7% on average. Its competing phases and elements may have used any of our builds. Put on one zero, their energies agreed within 0.13 meV per atom in nine of ten, but about one magnetic run in fifty ended in another state."}}, "run_times": {"relaxation_and_ground_state": ["The learned potential PET-MAD, first guess at the structure, which DFT may not use (8 atoms): 10 s on 4 vCPUs (AMD EPYC).", "r²SCAN+rVV10 single point, 2 runs (8 atoms): 10 s (54 k-points) and 14 s (48 k-points, spin-polarised) on 4 vCPUs (AMD EPYC).", "r²SCAN+rVV10 relaxation, 2 runs (8 atoms): 10 s (96 k-points, 5 steps) and 10 s (200 k-points, 2 steps) on 16 vCPUs (AMD EPYC).", "r²SCAN+rVV10 single point with band energies (8 atoms, 120 k-points, bands at 184 k-points): 8 s on 16 vCPUs (AMD EPYC).", "r²SCAN+rVV10 single point with band energies (8 atoms, 120 k-points, bands at 35 k-points): 18 s on 4 vCPUs (AMD EPYC).", "r²SCAN+rVV10+SOC single point with band energies (8 atoms, 54 k-points, bands at 11 k-points): 8 s on 16 vCPUs (AMD EPYC).", "Together these used 13 vCPU-minutes."]}}